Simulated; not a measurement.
{"material": "amorphous Er₀.₇Zn₀.₃O₁.₃₅ on Si", "family": "amorphous insulators on silicon, germanium and other cubic channels", "design": {"channel": "Si", "host": "Er", "guest": "Zn", "share": 0.3, "nitrogen": 0}, "what": "one periodic stack of amorphous Er₀.₇Zn₀.₃O₁.₃₅ and Si(001), with two interfaces", "formula": "Er36Zn15O85Si88", "method": "A stack is periodic, with two abrupt interfaces on Si(001), and has no native oxide, interlayer, hydrogen or fixed charge. The insulator has just enough extra anions to take the electrons of the faces' cut bonds. The insulator was melted and quenched between the faces by the learned potential PET-MAD, with every mass set to 25 u, under restraints that keep the channel whole, its back bonds free of anions, the anions apart and the film unpolarised. Then r²SCAN relaxed it for up to about eight steps at one k-point, with the channel's inner planes held, and lined up the two sides by the potentials at their atoms. The insulator's edges are medians over 6 cells of the glass alone, which PET-MAD quenched and r²SCAN relaxed. They are from PBE0 with 1/ε∞ of exact exchange, in one snapshot of PET-MAD's zero-point and 300 K vibrations. The channel's edges are HSE06's at r²SCAN's lattice, with the valence edge raised as spin–orbit coupling raises r²SCAN's. The code is our DFT code, but for the channel's lattice and spin–orbit shift and the glass's ε∞, which are VASP's.", "check_against_measurements": {"summary": "This method failed its check, against internal photoemission from one group on 12 channels and photoemission from seven groups on silicon. Between channels, a change in the insulator's conduction edge over the channel's valence edge was 0.68 eV off (root mean square), where 0.5 was allowed and predicting no change gives 0.70. A change of insulator was 0.69 eV off for electrons, against 0.64, and 0.87 for holes, against 0.92. Without silica, both were about twice as far off as predicting no change. Against internal photoemission, the conduction edges of insulators other than silica lay 0.5 eV too low on silicon, on average, and 0.5 eV too high on germanium. Barriers for holes were 0.7 eV too high on average, and Al₂O₃'s and HfO₂'s on silicon 0.9 to 2.3 eV too high. Nine of the alloy channels weren't compared, SiGe among them. The channel's gap, which the barrier for electrons subtracts, is unchecked, as are the density, the permittivity and the bonds.", "properties": {}}, "known_limit": "Where our DFT code holds a lanthanide's 4f shell in the core, it uses pslibrary's PAW files with an added f projector. That projector was set by agreement with VASP, so a repeat in VASP isn't wholly independent.", "caveats": ["The potential feels no long-range field, and it sets where the ions near the interface end up, and so the interface's dipole. Melting eight pairs again in r²SCAN moved their mean barriers by up to 0.7 eV, and the standard errors leave that out.", "A stack has a gap if r²SCAN gives it over 0.3 eV at its one k-point. The others are averaged in, and the mean is unsound if they are the majority.", "The learned potential treated Er as Y. DFT has Er with its 4f shell in the core, so the edges leave out any 4f levels.", "By our own rule, a cell is partly crystallised if its cations' strongest Bragg peak is over half a perfect crystal's. Glassy ones have 0.15 to 0.4 of it, and some lie between.", "The hybrid's gaps of these glasses can miss those of real films by about 2 eV either way. Silica's is 9.9 eV against a measured 8.9 (Afanas'ev and Stesmans, 2000)."], "this_stack": {"electron_barrier_ev": 0.927, "hole_barrier_ev": 2.805, "r2scan_gap_at_one_k_point_ev": 1.2}, "mean_of_all_stacks": {"electron_barrier_ev": 0.82, "hole_barrier_ev": 2.91, "percent_with_a_gap": 100.0}, "partly_crystallised": false, "strongest_bragg_peak_of_the_cations": 0.286, "mean_atom_of_the_channel_faces": {"bonds_to_insulator_anions": 2.0, "bonds_to_insulator_cations": 0.0, "bonds_along_the_face": 0.0, "share_with_under_four_bonds": 0.0}, "largest_force_left_ev_angstrom": 0.224, "quench_ps": 13.8, "structure_from_learned_potential": {"lattice_angstrom": [[10.88, 0.0, 0.0], [0.0, 10.88, 0.0], [0.0, 0.0, 32.65]], "sites_fractional": [["Si", 0.0186, 0.0174, 0.4185], ["Si", 0.2261, 0.2385, 0.4168], ["Si", 0.0026, 0.5134, 0.4152], ["Si", 0.2341, 0.7124, 0.4197], ["Si", 0.5103, 0.0362, 0.4188], ["Si", 0.7336, 0.2371, 0.4111], ["Si", 0.5272, 0.5303, 0.4158], ["Si", 0.731, 0.7414, 0.4194], ["Si", 0.1178, 0.3759, 0.3742], ["Si", 0.3697, 0.1319, 0.3747], ["Si", 0.1293, 0.87, 0.38], ["Si", 0.3758, 0.6226, 0.3743], ["Si", 0.6259, 0.3822, 0.3727], ["Si", 0.8765, 0.1192, 0.3748], ["Si", 0.6197, 0.883, 0.379], ["Si", 0.867, 0.6311, 0.3757], ["Si", 0.9974, 0.2485, 0.3329], ["Si", 0.249, 0.9972, 0.3349], ["Si", 0.0006, 0.7522, 0.3351], ["Si", 0.2494, 0.4972, 0.3332], ["Si", 0.498, 0.2535, 0.3329], ["Si", 0.7473, 0.9971, 0.334], ["Si", 0.4999, 0.7548, 0.3346], ["Si", 0.7529, 0.5035, 0.3322], ["Si", 0.125, 0.125, 0.2916], ["Si", 0.375, 0.375, 0.2916], ["Si", 0.125, 0.625, 0.2916], ["Si", 0.375, 0.875, 0.2916], ["Si", 0.625, 0.125, 0.2916], ["Si", 0.875, 0.375, 0.2916], ["Si", 0.625, 0.625, 0.2916], ["Si", 0.875, 0.875, 0.2916], ["Si", 0.0, 0.0, 0.2499], ["Si", 0.25, 0.25, 0.2499], ["Si", 0.0, 0.5, 0.2499], ["Si", 0.25, 0.75, 0.2499], ["Si", 0.5, 0.0, 0.2499], ["Si", 0.75, 0.25, 0.2499], ["Si", 0.5, 0.5, 0.2499], ["Si", 0.75, 0.75, 0.2499], ["Si", 0.125, 0.375, 0.2083], ["Si", 0.375, 0.125, 0.2083], ["Si", 0.125, 0.875, 0.2083], ["Si", 0.375, 0.625, 0.2083], ["Si", 0.625, 0.375, 0.2083], ["Si", 0.875, 0.125, 0.2083], ["Si", 0.625, 0.875, 0.2083], ["Si", 0.875, 0.625, 0.2083], ["Si", 0.0, 0.25, 0.1666], ["Si", 0.25, 0.0, 0.1666], ["Si", 0.0, 0.75, 0.1666], ["Si", 0.25, 0.5, 0.1666], ["Si", 0.5, 0.25, 0.1666], ["Si", 0.75, 0.0, 0.1666], ["Si", 0.5, 0.75, 0.1666], ["Si", 0.75, 0.5, 0.1666], ["Si", 0.125, 0.125, 0.125], ["Si", 0.375, 0.375, 0.125], ["Si", 0.125, 0.625, 0.125], ["Si", 0.375, 0.875, 0.125], ["Si", 0.625, 0.125, 0.125], ["Si", 0.875, 0.375, 0.125], ["Si", 0.625, 0.625, 0.125], ["Si", 0.875, 0.875, 0.125], ["Si", 0.0019, 0.9969, 0.0819], ["Si", 0.2509, 0.2541, 0.0839], ["Si", 0.0003, 0.4981, 0.0812], ["Si", 0.2498, 0.7541, 0.0823], ["Si", 0.5014, 0.9948, 0.0841], ["Si", 0.7525, 0.2515, 0.0835], ["Si", 0.4982, 0.5005, 0.0828], ["Si", 0.7575, 0.744, 0.0819], ["Si", 0.135, 0.3802, 0.0397], ["Si", 0.3764, 0.1251, 0.0451], ["Si", 0.1294, 0.8758, 0.0372], ["Si", 0.3772, 0.6317, 0.0412], ["Si", 0.6255, 0.3746, 0.0419], ["Si", 0.8818, 0.1312, 0.0421], ["Si", 0.6322, 0.8734, 0.0429], ["Si", 0.8753, 0.615, 0.0354], ["Si", 0.022, 0.2407, 0.0002], ["Si", 0.2352, 0.0383, 0.9998], ["Si", 0.0296, 0.7196, 0.9974], ["Si", 0.2473, 0.5226, 0.997], ["Si", 0.5248, 0.2206, 0.0046], ["Si", 0.7388, 0.0208, 0.0037], ["Si", 0.5232, 0.7357, 0.0004], ["Si", 0.7159, 0.5102, 0.9941], ["O", 0.4933, 0.7988, 0.9559], ["O", 0.7195, 0.4499, 0.9478], ["O", 0.318, 0.5206, 0.5304], ["Er", 0.2205, 0.5998, 0.8995], ["Er", 0.9475, 0.2166, 0.7987], ["O", 0.5824, 0.5305, 0.8109], ["O", 0.8192, 0.4909, 0.8518], ["O", 0.9466, 0.2327, 0.8711], ["O", 0.7446, 0.723, 0.8902], ["O", 0.1021, 0.5419, 0.7469], ["Zn", 0.9152, 0.0646, 0.8903], ["Er", 0.4486, 0.6547, 0.5092], ["O", 0.6193, 0.6429, 0.4306], ["O", 0.4559, 0.0236, 0.4641], ["Er", 0.8327, 0.6673, 0.5593], ["Er", 0.5463, 0.2968, 0.479], ["Er", 0.2151, 0.0431, 0.7576], ["O", 0.0217, 0.6314, 0.5379], ["Zn", 0.0799, 0.8841, 0.9246], ["O", 0.98, 0.9949, 0.4662], ["O", 0.9021, 0.7667, 0.6998], ["O", 0.2039, 0.2978, 0.6881], ["O", 0.3485, 0.5057, 0.7813], ["O", 0.7919, 0.7874, 0.461], ["Zn", 0.9348, 0.8395, 0.7535], ["Zn", 0.3748, 0.8906, 0.9233], ["Er", 0.2765, 0.3338, 0.5584], ["O", 0.762, 0.9974, 0.874], ["O", 0.601, 0.793, 0.8195], ["O", 0.5916, 0.4357, 0.6186], ["Zn", 0.6835, 0.612, 0.8492], ["Zn", 0.4618, 0.3824, 0.6551], ["Zn", 0.4832, 0.1859, 0.7505], ["O", 0.3826, 0.2707, 0.6139], ["Er", 0.0902, 0.1683, 0.5004], ["Er", 0.0701, 0.8726, 0.6765], ["O", 0.3329, 0.232, 0.7844], ["Er", 0.1558, 0.2006, 0.8656], ["O", 0.4833, 0.4802, 0.4601], ["O", 0.4359, 0.8367, 0.5372], ["O", 0.9786, 0.8164, 0.8654], ["Er", 0.1577, 0.8639, 0.8388], ["O", 0.8939, 0.6898, 0.7866], ["O", 0.0839, 0.0387, 0.9025], ["Er", 0.573, 0.2526, 0.5815], ["O", 0.6278, 0.1179, 0.9913], ["O", 0.1775, 0.7018, 0.6797], ["Er", 0.6816, 0.1023, 0.6729], ["O", 0.117, 0.6136, 0.4267], ["O", 0.5854, 0.3207, 0.8699], ["O", 0.9671, 0.0377, 0.6436], ["O", 0.968, 0.4653, 0.4604], ["O", 0.5729, 0.3369, 0.7645], ["O", 0.7215, 0.9484, 0.6296], ["O", 0.2183, 0.1204, 0.5438], ["Er", 0.8836, 0.3912, 0.9076], ["O", 0.9799, 0.7716, 0.9533], ["Zn", 0.8598, 0.9072, 0.4961], ["O", 0.4386, 0.2403, 0.5287], ["Er", 0.0166, 0.2002, 0.6854], ["Er", 0.7937, 0.4375, 0.6353], ["O", 0.2371, 0.8037, 0.9016], ["Er", 0.4258, 0.6732, 0.8187], ["O", 0.0744, 0.1959, 0.7482], ["Er", 0.657, 0.8825, 0.9199], ["O", 0.0889, 0.3626, 0.5251], ["O", 0.6154, 0.1473, 0.4259], ["O", 0.0237, 0.5408, 0.8947], ["Er", 0.619, 0.1251, 0.8514], ["O", 0.5218, 0.2217, 0.6833], ["Er", 0.1765, 0.4951, 0.6656], ["O", 0.8611, 0.4591, 0.5714], ["O", 0.5524, 0.7506, 0.6324], ["O", 0.3394, 0.2674, 0.8831], ["O", 0.139, 0.6221, 0.9813], ["O", 0.1717, 0.4454, 0.6046], ["O", 0.2587, 0.2837, 0.462], ["O", 0.3213, 0.8558, 0.7955], ["Er", 0.2381, 0.6953, 0.7442], ["O", 0.7857, 0.9605, 0.9614], ["O", 0.3957, 0.0405, 0.7254], ["Zn", 0.3989, 0.1459, 0.922], ["Er", 0.5081, 0.8983, 0.76], ["Zn", 0.9172, 0.6863, 0.9024], ["Er", 0.0071, 0.5413, 0.8197], ["Er", 0.3313, 0.1533, 0.6681], ["O", 0.7634, 0.2989, 0.4545], ["O", 0.1211, 0.1284, 0.4278], ["O", 0.6646, 0.9387, 0.7166], ["O", 0.8094, 0.185, 0.7182], ["O", 0.9135, 0.165, 0.5336], ["O", 0.8718, 0.9772, 0.7848], ["Zn", 0.7356, 0.0708, 0.7629], ["Er", 0.204, 0.363, 0.7574], ["O", 0.3734, 0.4861, 0.6916], ["O", 0.9666, 0.4237, 0.6744], ["O", 0.4525, 0.7062, 0.7465], ["O", 0.4041, 0.5407, 0.8739], ["O", 0.6253, 0.6596, 0.5487], ["Zn", 0.7175, 0.3875, 0.8148], ["Er", 0.7161, 0.7907, 0.669], ["O", 0.5015, 0.008, 0.899], ["O", 0.9661, 0.3031, 0.9602], ["O", 0.7942, 0.6449, 0.6242], ["O", 0.8097, 0.8817, 0.5507], ["Er", 0.8045, 0.8392, 0.8286], ["Er", 0.3939, 0.0334, 0.5281], ["Er", 0.1461, 0.548, 0.4957], ["O", 0.5696, 0.0666, 0.7908], ["O", 0.1305, 0.0616, 0.8196], ["Er", 0.906, 0.5618, 0.7255], ["O", 0.6116, 0.6189, 0.9861], ["O", 0.1859, 0.6561, 0.8324], ["O", 0.47, 0.2661, 0.9607], ["Er", 0.8557, 0.0587, 0.5898], ["O", 0.8761, 0.4096, 0.7723], ["O", 0.1248, 0.1348, 0.989], ["Er", 0.5194, 0.52, 0.7359], ["Er", 0.596, 0.8614, 0.5778], ["Zn", 0.5848, 0.6027, 0.6048], ["O", 0.7135, 0.5007, 0.7042], ["Zn", 0.0362, 0.4818, 0.5729], ["Er", 0.8568, 0.3482, 0.5134], ["O", 0.7548, 0.2193, 0.6206], ["O", 0.315, 0.492, 0.9535], ["O", 0.5415, 0.0534, 0.5745], ["O", 0.1031, 0.3545, 0.8189], ["O", 0.3072, 0.021, 0.9564], ["Er", 0.4329, 0.3715, 0.8245], ["Zn", 0.7381, 0.341, 0.7356], ["O", 0.1127, 0.8622, 0.7458], ["Er", 0.5002, 0.4244, 0.9211], ["O", 0.6649, 0.332, 0.5288], ["O", 0.7542, 0.2105, 0.8105], ["O", 0.1709, 0.0444, 0.6873], ["O", 0.2875, 0.7114, 0.4659]]}, "structure_after_r2scan": {"lattice_angstrom": [[10.88, 0.0, 0.0], [0.0, 10.88, 0.0], [0.0, 0.0, 32.65]], "sites_fractional": [["Si", 0.0199, 0.0143, 0.4194], ["Si", 0.2191, 0.243, 0.4179], ["Si", 0.0013, 0.5076, 0.4162], ["Si", 0.2339, 0.7035, 0.4216], ["Si", 0.5079, 0.0338, 0.4182], ["Si", 0.7324, 0.2314, 0.4133], ["Si", 0.5283, 0.5276, 0.4168], ["Si", 0.73, 0.7417, 0.419], ["Si", 0.1146, 0.3749, 0.3735], ["Si", 0.3673, 0.135, 0.3764], ["Si", 0.1315, 0.866, 0.3817], ["Si", 0.3755, 0.6188, 0.3752], ["Si", 0.6278, 0.3783, 0.3741], ["Si", 0.8754, 0.1157, 0.3761], ["Si", 0.6189, 0.8831, 0.3786], ["Si", 0.8678, 0.6297, 0.3769], ["Si", 0.995, 0.246, 0.3329], ["Si", 0.249, 0.9974, 0.3357], ["Si", 0.0013, 0.7508, 0.3356], ["Si", 0.2485, 0.4963, 0.3331], ["Si", 0.4975, 0.2528, 0.3335], ["Si", 0.7469, 0.9964, 0.3337], ["Si", 0.4988, 0.7529, 0.3347], ["Si", 0.7525, 0.5026, 0.3329], ["Si", 0.125, 0.125, 0.2916], ["Si", 0.375, 0.375, 0.2916], ["Si", 0.125, 0.625, 0.2916], ["Si", 0.375, 0.875, 0.2916], ["Si", 0.625, 0.125, 0.2916], ["Si", 0.875, 0.375, 0.2916], ["Si", 0.625, 0.625, 0.2916], ["Si", 0.875, 0.875, 0.2916], ["Si", 0.0, 0.0, 0.2499], ["Si", 0.25, 0.25, 0.2499], ["Si", 0.0, 0.5, 0.2499], ["Si", 0.25, 0.75, 0.2499], ["Si", 0.5, 0.0, 0.2499], ["Si", 0.75, 0.25, 0.2499], ["Si", 0.5, 0.5, 0.2499], ["Si", 0.75, 0.75, 0.2499], ["Si", 0.125, 0.375, 0.2083], ["Si", 0.375, 0.125, 0.2083], ["Si", 0.125, 0.875, 0.2083], ["Si", 0.375, 0.625, 0.2083], ["Si", 0.625, 0.375, 0.2083], ["Si", 0.875, 0.125, 0.2083], ["Si", 0.625, 0.875, 0.2083], ["Si", 0.875, 0.625, 0.2083], ["Si", 0.0, 0.25, 0.1666], ["Si", 0.25, 0.0, 0.1666], ["Si", 0.0, 0.75, 0.1666], ["Si", 0.25, 0.5, 0.1666], ["Si", 0.5, 0.25, 0.1666], ["Si", 0.75, 0.0, 0.1666], ["Si", 0.5, 0.75, 0.1666], ["Si", 0.75, 0.5, 0.1666], ["Si", 0.125, 0.125, 0.125], ["Si", 0.375, 0.375, 0.125], ["Si", 0.125, 0.625, 0.125], ["Si", 0.375, 0.875, 0.125], ["Si", 0.625, 0.125, 0.125], ["Si", 0.875, 0.375, 0.125], ["Si", 0.625, 0.625, 0.125], ["Si", 0.875, 0.875, 0.125], ["Si", 0.0008, 0.9982, 0.0819], ["Si", 0.2513, 0.2533, 0.0835], ["Si", 0.0028, 0.4974, 0.082], ["Si", 0.2509, 0.7512, 0.0818], ["Si", 0.5043, 0.9936, 0.0838], ["Si", 0.7523, 0.2512, 0.0827], ["Si", 0.4985, 0.4997, 0.0824], ["Si", 0.7554, 0.7471, 0.0821], ["Si", 0.1352, 0.3808, 0.039], ["Si", 0.3777, 0.1222, 0.0454], ["Si", 0.1259, 0.8737, 0.038], ["Si", 0.3779, 0.6282, 0.0391], ["Si", 0.6258, 0.3762, 0.0408], ["Si", 0.8844, 0.1335, 0.0405], ["Si", 0.6345, 0.8756, 0.0401], ["Si", 0.8771, 0.6184, 0.0387], ["Si", 0.03, 0.2388, 0.9984], ["Si", 0.2363, 0.0284, 0.0016], ["Si", 0.0228, 0.7222, 0.9977], ["Si", 0.2397, 0.5247, 0.9949], ["Si", 0.5225, 0.2211, 0.0046], ["Si", 0.7422, 0.0269, 0.0008], ["Si", 0.5267, 0.7317, 0.9992], ["Si", 0.7283, 0.5158, 0.997], ["O", 0.4915, 0.7875, 0.9537], ["O", 0.7668, 0.4618, 0.9531], ["O", 0.3169, 0.5052, 0.5318], ["Er", 0.2032, 0.595, 0.8923], ["Er", 0.9282, 0.2067, 0.802], ["O", 0.5706, 0.5153, 0.8091], ["O", 0.8038, 0.4758, 0.8527], ["O", 0.9217, 0.217, 0.872], ["O", 0.7346, 0.7221, 0.8886], ["O", 0.0851, 0.5253, 0.7481], ["Zn", 0.8833, 0.0643, 0.904], ["Er", 0.4417, 0.6441, 0.5111], ["O", 0.6204, 0.6411, 0.4298], ["O", 0.4497, 0.004, 0.4621], ["Er", 0.8336, 0.6503, 0.5595], ["Er", 0.559, 0.3015, 0.4807], ["Er", 0.2013, 0.0377, 0.7595], ["O", 0.0215, 0.61, 0.5374], ["Zn", 0.0658, 0.8725, 0.9186], ["O", 0.9824, 0.99, 0.4675], ["O", 0.8934, 0.7528, 0.7008], ["O", 0.1904, 0.2859, 0.6918], ["O", 0.3318, 0.4941, 0.7753], ["O", 0.7878, 0.7876, 0.4613], ["Zn", 0.9193, 0.8203, 0.7556], ["Zn", 0.3652, 0.8708, 0.9219], ["Er", 0.2791, 0.3168, 0.5579], ["O", 0.7433, 0.9887, 0.8724], ["O", 0.5976, 0.7758, 0.8177], ["O", 0.5897, 0.4203, 0.6171], ["Zn", 0.6825, 0.6095, 0.8435], ["Zn", 0.4585, 0.3588, 0.6515], ["Zn", 0.4716, 0.1689, 0.7483], ["O", 0.3812, 0.24, 0.6129], ["Er", 0.091, 0.1586, 0.5009], ["Er", 0.0626, 0.8564, 0.6821], ["O", 0.3174, 0.2194, 0.7807], ["Er", 0.1293, 0.18, 0.8713], ["O", 0.4885, 0.4797, 0.4625], ["O", 0.4375, 0.8281, 0.5385], ["O", 0.9722, 0.8082, 0.8652], ["Er", 0.146, 0.8449, 0.8325], ["O", 0.8745, 0.6754, 0.7888], ["O", 0.0572, 0.0386, 0.9103], ["Er", 0.5758, 0.238, 0.5793], ["O", 0.6279, 0.1213, 0.9907], ["O", 0.1655, 0.6862, 0.6847], ["Er", 0.6744, 0.091, 0.6721], ["O", 0.1163, 0.6055, 0.4293], ["O", 0.5537, 0.2997, 0.8639], ["O", 0.9531, 0.0273, 0.6462], ["O", 0.9699, 0.4515, 0.4611], ["O", 0.5513, 0.3271, 0.7616], ["O", 0.713, 0.9388, 0.6289], ["O", 0.2292, 0.1112, 0.54], ["Er", 0.8875, 0.3872, 0.9085], ["O", 0.9678, 0.7674, 0.9532], ["Zn", 0.863, 0.899, 0.4975], ["O", 0.4448, 0.2342, 0.5274], ["Er", 0.0014, 0.1851, 0.6881], ["Er", 0.7885, 0.4223, 0.635], ["O", 0.2283, 0.7943, 0.8949], ["Er", 0.4275, 0.6607, 0.8154], ["O", 0.0551, 0.1797, 0.7513], ["Er", 0.6506, 0.8773, 0.9202], ["O", 0.0892, 0.3469, 0.5279], ["O", 0.6112, 0.1454, 0.4295], ["O", 0.0124, 0.5362, 0.8913], ["Er", 0.5999, 0.1062, 0.8485], ["O", 0.5085, 0.1975, 0.6839], ["Er", 0.1737, 0.4793, 0.6674], ["O", 0.8643, 0.445, 0.5737], ["O", 0.5532, 0.7418, 0.6305], ["O", 0.3121, 0.249, 0.8896], ["O", 0.1315, 0.6255, 0.9819], ["O", 0.1756, 0.4227, 0.6074], ["O", 0.2382, 0.2976, 0.4633], ["O", 0.3188, 0.8334, 0.7954], ["Er", 0.2237, 0.6736, 0.7491], ["O", 0.7861, 0.9826, 0.9548], ["O", 0.377, 0.0221, 0.7252], ["Zn", 0.3893, 0.1234, 0.9251], ["Er", 0.4925, 0.8837, 0.7563], ["Zn", 0.9026, 0.6788, 0.9036], ["Er", 0.9857, 0.5254, 0.8186], ["Er", 0.3149, 0.1428, 0.6704], ["O", 0.7657, 0.2899, 0.4574], ["O", 0.1201, 0.1275, 0.4295], ["O", 0.6518, 0.9253, 0.7145], ["O", 0.7955, 0.1725, 0.7176], ["O", 0.9163, 0.1532, 0.5362], ["O", 0.8604, 0.9655, 0.7849], ["Zn", 0.7238, 0.051, 0.7606], ["Er", 0.1758, 0.3466, 0.7602], ["O", 0.372, 0.4716, 0.6849], ["O", 0.9563, 0.4082, 0.6755], ["O", 0.4447, 0.689, 0.7458], ["O", 0.3729, 0.5199, 0.8655], ["O", 0.6283, 0.6496, 0.548], ["Zn", 0.6925, 0.369, 0.8226], ["Er", 0.7116, 0.7826, 0.6671], ["O", 0.4927, 0.9939, 0.898], ["O", 0.9872, 0.2901, 0.9546], ["O", 0.7883, 0.6312, 0.6238], ["O", 0.8161, 0.8641, 0.5528], ["Er", 0.7971, 0.8362, 0.831], ["Er", 0.4055, 0.0238, 0.5252], ["Er", 0.1471, 0.5239, 0.4953], ["O", 0.5558, 0.0472, 0.7884], ["O", 0.1314, 0.0464, 0.8235], ["Er", 0.894, 0.5429, 0.7247], ["O", 0.628, 0.626, 0.9867], ["O", 0.1616, 0.6422, 0.826], ["O", 0.4608, 0.2568, 0.9606], ["Er", 0.848, 0.0461, 0.5909], ["O", 0.8705, 0.3954, 0.7722], ["O", 0.1348, 0.1329, 0.9908], ["Er", 0.5073, 0.5066, 0.7308], ["Er", 0.602, 0.8478, 0.575], ["Zn", 0.5869, 0.5905, 0.6045], ["O", 0.7049, 0.4847, 0.7041], ["Zn", 0.0421, 0.4672, 0.575], ["Er", 0.8635, 0.3358, 0.5154], ["O", 0.7476, 0.2063, 0.6212], ["O", 0.2933, 0.4919, 0.9488], ["O", 0.5703, 0.0431, 0.5644], ["O", 0.0836, 0.3381, 0.8216], ["O", 0.3026, 0.9979, 0.9579], ["Er", 0.421, 0.363, 0.8153], ["Zn", 0.7254, 0.3273, 0.7405], ["O", 0.1018, 0.8487, 0.7517], ["Er", 0.4354, 0.3883, 0.9126], ["O", 0.6725, 0.3284, 0.5312], ["O", 0.734, 0.2002, 0.8081], ["O", 0.1543, 0.0338, 0.6909], ["O", 0.2899, 0.6962, 0.4678]]}, "definitions": "The barrier for holes is the channel's valence edge less the insulator's, and that for electrons is the insulator's conduction edge less the channel's. By our own rule, the glass's valence edge passes over one filled level for every 20 anions, which in oxides usually puts it 0.2 to 0.7 eV under the highest, and with nitrogen can put it further. Its conduction edge passes over up to as many empty levels that are spread over fewer than ten atoms.", "run_times": ["r²SCAN and HSE06 on the channel's crystal in our DFT code (8 atoms): 26 s on 16 vCPUs (Intel Xeon).", "melt, quench and vibrations of the glass with PET-MAD, 6 runs (108 atoms): 1,760 to 2,204 s each on 4 vCPUs (AMD EPYC).", "r²SCAN relaxation of the glass in our DFT code, 6 runs (108 atoms): 135 to 1,040 s each on 16 vCPUs (AMD EPYC, Intel Xeon).", "levels of the glass in our DFT code, once with HSE06 and twice with dielectric-dependent PBE0, 6 runs (108 atoms): 291 to 541 s each on 16 vCPUs (AMD EPYC, Intel Xeon).", "melt and quench of the insulator on the channel with PET-MAD, 10 runs (224 atoms): 713 to 1,513 s each on 16 vCPUs (AMD EPYC, Intel Xeon).", "r²SCAN relaxation of the stack in our DFT code, 10 runs (224 atoms): 163 to 412 s each on 16 vCPUs (AMD EPYC, Intel Xeon)."]}